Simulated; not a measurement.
{"formula": "RbLiHfS3", "space_group": "Cmcm", "property": "lattice thermal conductivity", "of": {"temperature_K": 600}, "method": {"name": "the phonons' Boltzmann equation with three-phonon, four-phonon and isotope scattering, and wave-like tunnelling between branches, on forces from r²SCAN", "program": "The DFT code, phono3py 4.13 and FourPhonon 1.3, with our own scripts for the force constants", "known_error": "In our test of r²SCAN near 300 K on 7 crystals with such strongly damped phonons, it was typically a factor of 1.4 from the measured value, and mostly too low."}, "notes": ["The crystal is taken as perfectly ordered, and any mixing of its elements on one kind of site, as in a solid solution, would usually lower the conductivity, and greatly if their masses differ widely.", "The conductivity is a mean over directions, for the perfect lattice as it is at 0 K, whether or not that survives to this temperature.", "The force constants were fitted to the forces in 118 randomly displaced supercells, with Born charges found by perturbation theory with r²SCAN.", "The strongest bonds set the cubic forces' share, which says little of a loosely held atom.", "The carriers' medians are weighted by the heat that each mode carries, and that of the free path needn't be the product of the other two. These medians follow whichever modes still carry the heat, so more scattering can raise them.", "The carriers' speed along a direction is only its part that way, and the figures that name no direction are of the mean.", "Branches are counted from the lowest at each wavevector.", "The phonons' mesh has 750 wavevectors, and a listed mode's share of the heat is that of all its equivalent wavevectors together. The modes nearest Γ also stand for the longer waves that the mesh misses, so their shares, and those of the lowest frequencies, depend on the mesh. The four-phonon rates are sampled at random, so the lifetime and share of a mode that is scattered mostly that way can be far off.", "Tunnelling between branches is in the conductivity, and is left out of the shares of the heat and of the medians.", "An element's sites are numbered in the order in which the structure lists them.", "Wavevectors q are in the reciprocal axes of the conventional cell. After ≡ comes the shortest equivalent one.", "The values leave out spin–orbit coupling.", "The remaining notes are on the crystal's structure and ground state.", "The gap in r²SCAN is typically 20 to 30% too narrow, by our tests."], "caution": "Some of these results are doubtful; see the notes after them.", "values": {"conductivity_W_per_m_K": 1.3, "conductivity_by_axis_W_per_m_K": {"a": 1.8, "b": 0.51, "c": 1.6}, "isotopically_pure_conductivity_W_per_m_K": 1.3, "conductivity_in_100_nm_grains_W_per_m_K": 1.1, "conductivity_by_axis_within_one_100_nm_grain_W_per_m_K": {"a": 1.6, "b": 0.41, "c": 1.4}, "frequency_below_which_heat_is_carried_in_100_nm_grains_cm-1": {"50%": 54, "90%": 189}, "percent_of_heat_by_the_lowest_three_branches_in_100_nm_grains": 52, "lattice_thermal_diffusivity_mm2_per_s": 0.76, "isochoric_heat_capacity_MJ_per_m3_K": 1.76, "heat_carriers": {"median_free_path_nm": 9.1, "median_speed_km_per_s": 2.2, "median_lifetime_ps": 4.8, "percent_of_heat_capacity_that_carries_half_the_heat": 1.4}, "heat_carriers_along_the_best_direction": {"median_speed_km_per_s": 2.0, "median_lifetime_ps": 3.7, "percent_of_heat_capacity_that_carries_half_the_heat": 1.2}, "heat_carriers_along_the_worst_direction": {"median_speed_km_per_s": 1.6, "median_lifetime_ps": 11, "percent_of_heat_capacity_that_carries_half_the_heat": 0.15}, "frequency_below_which_heat_is_carried_cm-1": {"50%": 44, "90%": 175}, "percent_of_heat_by_frequency_cm-1": {"0 to 25": 13, "25 to 50": 43, "50 to 75": 12, "75 to 100": 9, "100 to 125": 6, "125 to 150": 3, "150 to 175": 4, "175 to 200": 3, "200 to 225": 2, "over 225": 5}, "percent_of_heat_by_branch": {"1": 13, "2": 20, "3": 27, "4": 3, "5": 2, "6": 1, "7 to 36": 33}, "modes_that_carry_the_most_heat": [{"branch": 3, "at": "q = (1/15, 0, 0)", "equivalent_wavevectors": 2, "frequency_cm-1": 28, "speed_km_per_s": 4.7, "lifetime_ps": 26, "percent_of_heat": 3.9}, {"branch": 3, "at": "q = (1/15, 1/5, 1/5)", "equivalent_wavevectors": 8, "frequency_cm-1": 44, "speed_km_per_s": 4.1, "lifetime_ps": 8.1, "percent_of_heat": 3.0}, {"branch": 2, "at": "q = (0, 0, 1/5)", "equivalent_wavevectors": 2, "frequency_cm-1": 19, "speed_km_per_s": 2.8, "lifetime_ps": 44, "percent_of_heat": 2.8}, {"branch": 3, "at": "q = (1/15, 1/5, 0)", "equivalent_wavevectors": 4, "frequency_cm-1": 31, "speed_km_per_s": 4.4, "lifetime_ps": 12, "percent_of_heat": 2.7}, {"branch": 3, "at": "q = (1/15, 0, 1/5)", "equivalent_wavevectors": 4, "frequency_cm-1": 43, "speed_km_per_s": 4.2, "lifetime_ps": 11, "percent_of_heat": 2.5}, {"branch": 2, "at": "q = (1/15, 0, 0)", "equivalent_wavevectors": 2, "frequency_cm-1": 17, "speed_km_per_s": 2.8, "lifetime_ps": 42, "percent_of_heat": 2.3}, {"branch": 3, "at": "q = (0, 1/5, 0)", "equivalent_wavevectors": 2, "frequency_cm-1": 15, "speed_km_per_s": 3.1, "lifetime_ps": 43, "percent_of_heat": 2.1}, {"branch": 3, "at": "q = (0, 1/5, 1/5)", "equivalent_wavevectors": 4, "frequency_cm-1": 37, "speed_km_per_s": 4.5, "lifetime_ps": 7.5, "percent_of_heat": 2.0}], "heat_capacity_weighted_anharmonic_linewidth_percent_of_frequency": 7.0, "cubic_forces_at_classical_thermal_displacements_percent_of_harmonic": 29, "four_phonon_percent_of_heat_carrying_phonons_scattering": 18, "tunnelling_percent_of_conductivity": 16}, "structure": {"cell": {"a": 3.789, "b": 14.504, "c": 9.967}, "sites": [["Rb", "4c", 0, 0.2624, 0.25], ["Li", "4c", 0, 0.5432, 0.25], ["Hf", "4a", 0, 0, 0], ["S", "4c", 0, 0.9517, 0.25], ["S", "8f", 0, 0.3837, 0.5433]], "relaxed_in": "r²SCAN", "starting_structure": "a calculated one, made by putting other elements into a structure from the Materials Project or the Crystallography Open Database and relaxing it with the learned potential PET-OMat"}, "ground_state": {"method": "r²SCAN", "program": "dft", "energy_above_hull_meV_per_atom": 6, "magnetic_order": "none"}, "notes_on_the_results": {"notes": ["The conductivity would be 22% higher without four-phonon scattering, and 3% lower in the relaxation-time approximation.", "Our own correction for the longest sound waves, which phono3py's mesh samples poorly, gives 10% of the conductivity.", "The grains' walls are taken to scatter every phonon. The conductivity in grains includes 0.21 W/(m K) of tunnelling, which was calculated again with the walls' scattering added to the modes' widths. The values by axis within one grain include tunnelling.", "Tunnelling isn't calculated again for the mean values without four-phonon scattering and with one isotope of each element, but is held at 0.21 W/(m K).", "By the fitted force constants, the lowest optical mode at Γ is 52 cm⁻¹, with 63% of its kinetic energy on Hf, 25% on Rb and 12% on S (12% on S2); and the lowest mode of the waves that double the cell, at the zone-boundary point q = (1, 0, 0) ≡ (0, 1, 0), is 29 cm⁻¹, moving the atoms mostly along c, with 76% of its kinetic energy on Hf and 19% on S (11% on S2). Under 40 cm⁻¹ the fit can be off by tens of cm⁻¹, and can hide a weak instability. A mode can be low because its atoms are heavy, so these shares needn't show which atom is held most loosely.", "At 600 K its phonons are strongly damped. Heat then also shifts their frequencies, which is left out, and can change the value by a third or more.", "A separate calculation of its harmonic spectrum, by frozen waves, found no imaginary mode at its own wavevectors."]}, "run_times": {"this_property": ["Drawing of randomly displaced supercells: 1 s on 4 vCPUs (AMD EPYC).", "r²SCAN single point, 106 runs: from 9 s (36 atoms, 10 k-points) to 47 s (60 atoms, 18 k-points) on 16 vCPUs (Intel Xeon), summing to 34 min.", "r²SCAN single point, 16 runs (36 atoms, 2×2×2 k-mesh): 17 to 34 s each on 4 vCPUs (Intel Xeon), summing to 6.5 min.", "r²SCAN DFPT permittivity and Born charges with their ground state (12 atoms, 81 k-points, 375-point k-mesh for the density and further k-points of its own for the field's response): 89 s on 16 vCPUs (Intel Xeon).", "phono3py and FourPhonon, phonon Boltzmann transport with three-phonon scattering and randomly sampled four-phonon processes, after a fit of force constants to given forces (12 atoms, 750 three-phonon q-points): 4.4 min on 16 vCPUs (AMD EPYC).", "Together these used 11 vCPU-hours."]}}